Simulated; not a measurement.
{"formula": "Bi2Sn3Te2S4", "space_group": "R-3m", "property": "Seebeck coefficient against doping and temperature", "of": {"carriers": "holes"}, "method": {"name": "Boltzmann equation at a constant relaxation time, on r²SCAN's bands with spin–orbit coupling and without rVV10", "program": "The DFT code and BoltzTraP2 26.3.1", "known_error": "In our tests on six undoped semimetals at 300 K, it had the wrong sign in four, and missed the measured coefficients by 9 to 177 μV/K. In later tests with the DFT code on ScAs and WSi₂, whose bands overlap by over 1 eV, it had the right signs, and missed their small coefficients by up to 7 μV/K. In our tests on 18 doped crystals with gaps under 1 eV in r²SCAN, it missed 76 measured coefficients by 24 μV/K in the median, and nine in ten by under 100. Our checks add no k-points between the lines that a note describes, so a value can occasionally be off by several times what they show, above all where many bands cross near an edge, as in a supercell."}, "notes": ["Each mass is that of one parabolic band with as many holes and the same conductivity or Seebeck coefficient. Those are of the holes alone, and count the undoped crystal's own among them.", "The values without an axis are for grains of all orientations side by side.", "While one sign of carrier conducts, the coefficient depends on how the relaxation time changes with energy, and not on its length. The second set of values has scattering in proportion to the density of states, which in doped crystals missed measurements by more, nearly always falling short, and sometimes had the wrong sign.", "The highest power factor is sought among the dopings of 10¹⁷ to 10²¹ per cm³ that give the coefficient the carriers' own sign, and leave the Fermi level within 0.5 eV of the gap.", "Doping only moves the Fermi level in the static crystal's bands, which is crude at 10²¹ per cm³. Phonon drag and polarons are left out, and whether the crystal can be so doped or so heated isn't calculated.", "The remaining notes are on the crystal's structure and ground state.", "Without spin–orbit coupling, the gap in r²SCAN+rVV10 of a compound of Pb, Bi or Po can be far wider than the real one, as it is in PbTe and Bi₂Te₃."], "caution": "Some of these results are doubtful; see the notes after them.", "values": {"net_doping_per_cm3": [1e+18, 1e+19, 1e+20, 1e+21], "seebeck_coefficient_microvolt_per_K": {"300 K": [85, 205, 137, 29], "600 K": [52, 95, 188, 61], "900 K": [32, 49, 152, 87]}, "seebeck_coefficient_with_scattering_by_density_of_states_microvolt_per_K": {"300 K": [-82, -22, 38, 34], "600 K": [-73, -71, 1, 45], "900 K": [-54, -54, -38, 43]}, "seebeck_coefficient_by_axis_microvolt_per_K": {"a": {"300 K": [19, 179, 150, 44], "600 K": [5, 50, 197, 76], "900 K": [5, 22, 144, 98]}, "c": {"300 K": [232, 242, 119, -34], "600 K": [225, 230, 170, -3], "900 K": [152, 161, 172, null]}}, "conductivity_over_relaxation_time_1e18_per_ohm_m_s": {"300 K": [0.83, 1.3, 8.2, 43], "600 K": [2.9, 3.0, 7.0, 41], "900 K": [5.7, 5.7, 7.8, 38]}, "conductivity_over_relaxation_time_by_axis_1e18_per_ohm_m_s": {"a": {"300 K": [0.86, 1.1, 7.1, 52], "600 K": [3.4, 3.4, 6.9, 50], "900 K": [7.0, 6.9, 8.6, 47]}, "c": {"300 K": [0.77, 1.6, 10, 25], "600 K": [1.8, 2.2, 7.3, 23], "900 K": [3.1, 3.3, 6.0, 21]}}, "undoped_seebeck_coefficient_microvolt_per_K": {"300 K": 58, "600 K": 47, "900 K": 30}, "undoped_seebeck_coefficient_with_scattering_by_density_of_states_microvolt_per_K": {"300 K": -85, "600 K": -73, "900 K": -54}, "undoped_seebeck_coefficient_by_axis_microvolt_per_K": {"a": {"300 K": -8, "600 K": 0, "900 K": 3}, "c": {"300 K": 220, "600 K": 224, "900 K": 150}}, "undoped_conductivity_over_relaxation_time_1e18_per_ohm_m_s": {"300 K": 0.81, "600 K": 2.9, "900 K": 5.7}, "undoped_conductivity_over_relaxation_time_by_axis_1e18_per_ohm_m_s": {"a": {"300 K": 0.87, "600 K": 3.4, "900 K": 7.0}, "c": {"300 K": 0.7, "600 K": 1.8, "900 K": 3.1}}, "undoped_carriers_of_each_sign_per_cm3": {"300 K": 3.7e+18, "600 K": 1.8e+19, "900 K": 4.6e+19}, "fermi_level_below_the_valence_band_top_eV": {"300 K": [-0.04, -0.01, 0.07, 0.23], "600 K": [-0.08, -0.06, 0.02, 0.23], "900 K": [-0.1, -0.1, -0.02, 0.22]}, "conductivity_mass_in_electron_masses": {"300 K": [0.28, 0.28, 0.34, 0.65], "600 K": [0.4, 0.4, 0.44, 0.69], "900 K": [0.51, 0.52, 0.54, 0.74]}, "seebeck_mass_in_electron_masses": {"300 K": [0.9, 0.93, 1.2, 0.98], "600 K": [1.1, 1.1, 1.2, 1.0], "900 K": [1.2, 1.2, 1.2, 1.0]}, "highest_power_factor_over_relaxation_time_1e10_W_per_m_K2_s": {"300 K": 16, "600 K": 31, "900 K": 39}, "doping_at_that_power_factor_per_cm3": {"300 K": 2e+20, "600 K": 3e+20, "900 K": 4e+20}, "seebeck_coefficient_at_that_power_factor_microvolt_per_K": {"300 K": 116, "600 K": 145, "900 K": 138}, "gap_of_these_bands_eV": 0.02}, "structure": {"cell": {"a": 4.175, "c": 60.435}, "sites": [["Bi", "6c", 0, 0, 0.4437], ["Sn", "3a", 0, 0, 0], ["Sn", "6c", 0, 0, 0.2792], ["Te", "6c", 0, 0, 0.193], ["S", "6c", 0, 0, 0.0806], ["S", "6c", 0, 0, 0.3603]], "relaxed_in": "r²SCAN+rVV10", "starting_structure": "a calculated one, made by putting other elements into a structure from the Materials Project or the Crystallography Open Database and relaxing it with the learned potential PET-OMat"}, "ground_state": {"method": "r²SCAN+rVV10", "program": "dft", "energy_above_hull_meV_per_atom": 55, "magnetic_order": "none"}, "notes_on_the_results": {"notes": ["The undoped crystal's own electrons and holes change the coefficient by 10 μV/K or more up to 10¹⁹ per cm³ at 300 K, up to 10²⁰ at 600 K and up to 10²⁰ at 900 K, and the second set's often at heavier doping and lower temperature too. Those values hang on the gap, and on giving electrons and holes the same relaxation time. r²SCAN usually makes a gap too narrow. HSE06 gives these bands a gap of 0.12 eV.", "The bands have a gap of 0.02 eV, against a gap of 0.12 eV without spin–orbit coupling. A narrow gap or an overlap can change much with the method, and these results with it.", "The sums count the calculated bands' states within 1.2 eV of the band edges, with BoltzTraP2's limit on the Fermi function's argument (fd._FD_XMAX) set to 60. For the second set, our script finds the mean squared velocity at each energy in bins of 0.005 meV, on up to eight randomly shifted k-meshes.", "BoltzTraP2 interpolated the bands from 1,342 k-points that symmetry leaves distinct, and misses further points near the edges by about 1 meV. The crystal's lattice planes lie up to 20.1 Å apart, so each k-point near a band edge was put on a line of 16 across the zone, at right angles to those planes. As a check, the sums were repeated with lines of half as many, and with a Fourier series that is smoother from one line to the next, and on a coarser mesh of the interpolated bands, each time with other random shifts. That changes the given tables of Seebeck coefficients and conductivities by 3% or less, with a coefficient's size taken as at least 86 μV/K and at most 500. Any that it changes by over 5%, or doesn't give, is null, as is an axis's coefficient wherever its conductivity is. So is any mass or power factor that rests on one, or itself changes by over 10%, or whose best doping isn't settled.", "The undoped values hang on the gap, and the coefficient above all on the assumption that electrons and holes have the same relaxation time. At 300, 600 and 900 K the two sets disagree even in its sign, so the bands alone don't settle it."]}, "run_times": {"this_property": ["r²SCAN single point, 2 runs (11 atoms): 8 s (49 k-points) and 14 s (169 k-points) on 4 vCPUs (AMD EPYC).", "r²SCAN single point with band energies (11 atoms, 100 k-points, bands at 56 k-points): 8 s on 16 vCPUs (AMD EPYC).", "r²SCAN single point with band energies, 2 runs (11 atoms, 100 k-points): 9 s (bands at 3 k-points) and 11 s (bands at 24 k-points) on 4 vCPUs (AMD EPYC).", "r²SCAN+SOC single point with band energies, 3 runs (11 atoms, 100 k-points): from 20 s (bands at 21 k-points) to 62 s (bands at 85 k-points) on 16 vCPUs (Intel Xeon), summing to 2.0 min.", "r²SCAN+SOC single point with band energies, 5 runs (11 atoms, 100 k-points): from 49 s (bands at 235 k-points) to 3.4 min (bands at 234 k-points) on 16 vCPUs (Intel Xeon), summing to 9.4 min.", "BoltzTraP2, band interpolation and Boltzmann transport, 4 runs (11 atoms, 8 bands): from 7 s (678 irreducible k-points) to 56 s (1,342 irreducible k-points) on 4 vCPUs (AMD EPYC), summing to 2.5 min.", "Together these used 3.3 vCPU-hours."]}}